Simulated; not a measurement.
{"formula": "RbGa(SeO4)2", "space_group": "C2/m", "property": "Bader charges", "method": {"name": "r²SCAN, with Bader's analysis of the density", "program": "our DFT code", "known_error": "In our tests on over 100 crystals, our DFT code's and VASP's mean charges of an element differed by 0.01 e in the median, and by about 0.3 e at most, in perchlorates, where our DFT code's match a calculation with all the electrons."}, "notes": ["Sites are numbered by element in the order of the structure's list, and are given only where an element's atoms differ by 0.05 e or more.", "A Bader charge is not an oxidation state: in a salt it's usually smaller, and in an alloy it also counts how the atoms share the space.", "Our own script averages the atoms' charges, and gives any maximum of the density on a bond between two like atoms of a non-metal or metalloid to those atoms.", "The remaining notes are on the crystal's structure and ground state.", "The gap in r²SCAN is typically 20 to 30% too narrow, by our tests."], "structure": {"cell": {"a": 8.272, "b": 5.376, "c": 8.318, "beta": 96.36}, "sites": [["Rb", "2a", 0, 0, 0], ["Ga", "2c", 0, 0, 0.5], ["Se", "4i", 0.377, 0, 0.6885], ["O", "4i", 0.2358, 0, 0.5324], ["O", "4i", 0.3159, 0, 0.866], ["O", "8j", -0.0054, 0.252, 0.6731]], "relaxed_in": "r²SCAN", "starting_structure": "a calculated one from the Open Quantum Materials Database"}, "values": {"mean_charges_e": {"Rb": 0.91, "Ga": 2.12, "Se": 3.01, "O": -1.13}, "charges_of_unlike_sites_e": {"O1": -1.13, "O2": -1.09, "O3": -1.15}, "mean_basin_volumes_Å3": {"Rb": 26.5, "Ga": 6.8, "Se": 8.3, "O": 15.8}}, "ground_state": {"method": "r²SCAN", "program": "our DFT code", "energy_above_hull_meV_per_atom": 0, "magnetic_order": "none"}, "notes_on_the_results": {"notes": ["The basins leave out 4% of the cell, where the density is under 0.001 electrons per bohr³."]}, "run_times": {"this_property": ["Our DFT code, r²SCAN single point with Bader charges (12 atoms, 240 k-points): 28 s on 4 vCPUs (Intel Xeon)."]}}